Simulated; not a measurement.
{"formula": "MgTe2", "space_group": "Pa-3", "property": "point defect", "of": {"defect": "O on Te's site"}, "method": {"name": "r²SCAN+rVV10 supercell at one k-point, searched from several starting structures in PBEsol, corrected for its size, and set against HSE06's band edges", "program": "VASP 6.6.1, with our DFT code for the band edges and the permittivity, and pydefect 0.10.1 for the correction", "known_error": "This sort of defect wasn't checked systematically, but donors' levels deeper than 0.1 eV were 0.4 eV from measured ones on average, and anion vacancies' 0.6 eV; formation energies were 0.5 eV off for Schottky and Frenkel pairs, nearly all in halides, and a like calculation of neutral oxygen vacancies was 0.8 eV off."}, "notes": ["Charges from +2 to −2 were calculated, in a supercell of 48 atoms whose images lie 12.2 Å apart. There, at one mean-value k-point, away from Γ, VASP relaxed 14 defect structures with PBEsol, and then, with r²SCAN+rVV10, the best at each charge that the defect held. A relaxation stops, often at its first step in the second functional, once it is predicted to gain under 4 meV more in the first or 8 meV in the second, and that gain is counted. One that runs out of steps may have up to 50 meV left. The size correction (after Kumagai and Oba) uses a static permittivity of 12.5.", "O₂ is taken as no richer than at 1000 K and 1 bar, and all else is at 0 K.", "An electron that might trap itself beside it wasn't sought. Only the nearest neighbours are listed, so longer bonds may be left out.", "The remaining notes are on the crystal's structure and ground state.", "The gap in r²SCAN+rVV10 is typically 20 to 30% too narrow, by our tests."], "structure": {"cell": {"a": 7.044}, "sites": [["Mg", "4a", 0, 0, 0], ["Te", "8c", 0.3868, 0.3868, 0.3868]], "relaxed_in": "r²SCAN+rVV10", "starting_structure": "a measured one from the Crystallography Open Database"}, "values": {"host_band_gap_eV": 1.82, "stable_charges": [0, -1, -2], "transition_levels": [{"charges": "0/-1", "above_valence_band_eV": 0.39, "below_conduction_band_eV": 1.43}, {"charges": "-1/-2", "above_valence_band_eV": 0.88, "below_conduction_band_eV": 0.94}], "formation_energy_with_fermi_level_at_valence_band_top_eV": {"0": 3.21, "-1": 3.59, "-2": 4.47}, "formation_energy_with_fermi_level_in_mid_gap_eV": 2.65, "growth_for_these_energies": {"favours_the_defect": "most", "chemical_potentials_from_elements_at_0_K_eV": {"O": -3.9, "Te": 0.0}, "in_equilibrium_with": ["elemental Te", "solid MgO from the Materials Project"]}, "unpaired_electrons": {"0": 0, "-1": 1, "-2": 0}, "capture_of_a_carrier": {"charge_before": -1, "captures": "electron", "zero_phonon_line_eV": 0.94, "relaxation_energy_eV": 0.34, "mean_phonon_energy_meV": 30, "huang_rhys_factor": 11.1, "classical_barrier_to_nonradiative_capture_eV": 0.27, "emission_peak_if_radiative_eV": 0.6, "emission_width_at_300_K_eV": 0.33}}, "ground_state": {"method": "r²SCAN+rVV10", "program": "our DFT code", "energy_above_hull_meV_per_atom": 0, "magnetic_order": "none"}, "notes_on_the_results": {"notes": ["Aligned by the mean electrostatic potential, HSE06's valence-band top lies 0.27 eV below r²SCAN+rVV10's, and its conduction-band bottom 0.22 eV above r²SCAN+rVV10's, whose gap is 1.33 eV with the supercell's settings. These values leave out spin–orbit coupling, which narrows the ground state's gap by 0.07 eV. Unless it is said below, a deep level stays put while those edges move, so its depth changes by that edge's shift.", "At a charge of 0, it has 3 Mg at 2.17 Å and 1 Te at 2.16 Å, where Te had 1 Te at 2.76 Å and 3 Mg at 2.95 Å, and 3 Mg atoms have moved 0.8 to 0.9 Å towards the defect's site. At a charge of −1, with one unpaired electron and 60% of the atoms' spin on one Te, it has 3 Mg at 1.96 Å, where Te had 1 Te at 2.76 Å and 3 Mg at 2.95 Å (of which 1 Te is now 3.07 Å away), and lies 0.3 Å off the site, and 3 Mg atoms have moved 0.9 to 1.0 Å towards the defect's site. At a charge of −2, it has 3 Mg at 1.92 Å, where Te had 1 Te at 2.76 Å and 3 Mg at 2.95 Å (of which 1 Te is now 3.34 Å away), and lies 0.6 Å off the site, and 3 Mg atoms have moved 1.0 Å towards the defect's site.", "At a charge of −1 the defect can capture an electron from the conduction-band bottom, which frees 0.94 eV. The atoms then move, by 3.0 amu^½ Å in mass-weighted distance, and give 0.34 eV to phonons, so the emission peaks at 0.60 eV. Of that relaxation, 0.05 eV is the correction for the cell's size, mostly for the ions' polarisation beyond it. The motion and its forces are only those within the cell. By the forces that set off that motion, the phonons' mean energy is 30 meV, and so the Huang–Rhys factor is 11. That makes the band 0.24 eV wide at half its height in the cold, and 0.33 eV at 300 K. The two states' parabolas cross 0.27 eV up, which is the classical barrier to capture without light. Any error in HSE06's gap passes into these energies. Stiff modes rule the phonons' mean energy, so the Huang–Rhys factor is a lower bound. In our tests in GaN, this method's emission peaks were 0.15 to 0.9 eV too low."]}, "run_times": {"this_property": ["Our DFT code, r²SCAN single point, 2 runs (12 atoms): 5 s (32 k-points) and 13 s (108 k-points) on 4 vCPUs.", "Our DFT code, r²SCAN single point with band energies, 3 runs (12 atoms): from 7 s (32 k-points, bands at 9 k-points) to 11 s (32 k-points, bands at 33 k-points) on 4 vCPUs, summing to 26 s.", "Our DFT code, HSE06 single point with band energies (12 atoms, 54 k-points, bands at 1 k-point): 61 s on 16 vCPUs (AMD EPYC).", "Our DFT code, r²SCAN DFPT Γ-point phonons, permittivity and Born charges with their ground state (12 atoms, 5×5×5 k-mesh, further k-points of its own for the field's response): 54 s on 16 vCPUs (AMD EPYC).", "pydefect, finite-size charge corrections, 17 runs: 2 to 4 s each on 4 vCPUs (AMD EPYC), summing to 48 s.", "Its runs, timed or not, include those on the perfect crystal, and any on an element, but not those behind its hull of competing phases."]}}